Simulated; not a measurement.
{"formula": "Cu2MgSiTe4", "space_group": "I-42m", "property": "Seebeck coefficient against doping and temperature", "of": {"carriers": "electrons"}, "method": {"name": "Boltzmann equation at a constant relaxation time, on r²SCAN's bands with spin–orbit coupling and without rVV10", "program": "The DFT code and BoltzTraP2 26.3.1", "known_error": "In our tests on 18 doped crystals with gaps under 1 eV in r²SCAN, it missed 76 measured coefficients by 24 μV/K in the median, and nine in ten by under 100."}, "notes": ["BoltzTraP2 interpolated the bands from 179 k-points that symmetry leaves distinct, and misses further points near the edges by about 1 meV.", "Each mass is that of one parabolic band with as many electrons and the same conductivity or Seebeck coefficient. Those are of the electrons alone, and count the undoped crystal's own among them.", "The values without an axis are for grains of all orientations side by side.", "While one sign of carrier conducts, the coefficient depends on how the relaxation time changes with energy, and not on its length. The second set of values has scattering in proportion to the density of states, which in doped crystals missed measurements by more, nearly always falling short, and sometimes had the wrong sign.", "Doping only moves the Fermi level in the static crystal's bands, which is crude at 10²¹ per cm³. Phonon drag and polarons are left out, and whether the crystal can be so doped or so heated isn't calculated.", "The remaining notes are on the crystal's structure and ground state.", "r²SCAN+rVV10 puts Cu's and Ag's filled d levels too high, so such a compound's gap is typically 0.6 to 1.1 eV too narrow, and can close.", "With spin–orbit coupling a gap in r²SCAN+rVV10 is usually too narrow, so it needn't be nearer the real one than the gap without."], "caution": "Some of these results are doubtful; see the notes after them.", "structure": {"cell": {"a": 6.11, "c": 11.741}, "sites": [["Cu", "4d", 0, 0.5, 0.25], ["Mg", "2a", 0, 0, 0], ["Si", "2b", 0, 0, 0.5], ["Te", "8i", 0.232, 0.232, 0.3667]], "relaxed_in": "r²SCAN+rVV10", "starting_structure": "a calculated one, made by putting other elements into a structure from the Materials Project or the Crystallography Open Database and relaxing it with the learned potential PET-OMat"}, "values": {"net_doping_per_cm3": [1e+18, 1e+19, 1e+20, 1e+21], "seebeck_coefficient_microvolt_per_K": {"300 K": [-436, -244, -96, -51], "600 K": [-552, -356, -183, -89], "900 K": [-467, -436, -253, -115]}, "seebeck_coefficient_with_scattering_by_density_of_states_microvolt_per_K": {"300 K": [-375, -185, -40, 10], "600 K": [-467, -271, -92, 10], "900 K": [-398, -334, -147, -12]}, "seebeck_coefficient_by_axis_microvolt_per_K": {"a": {"300 K": [-438, -246, -99, -52], "600 K": [-557, -362, -189, -92], "900 K": [-499, -443, -259, -119]}, "c": {"300 K": [-429, -238, -88, -46], "600 K": [-534, -338, -162, -72], "900 K": [-350, -408, -226, -92]}}, "conductivity_over_relaxation_time_1e18_per_ohm_m_s": {"300 K": [0.067, 0.66, 5.8, 30], "600 K": [0.054, 0.54, 4.8, 28], "900 K": [0.052, 0.41, 3.8, 25]}, "conductivity_over_relaxation_time_by_axis_1e18_per_ohm_m_s": {"a": {"300 K": [0.077, 0.76, 6.8, 38], "600 K": [0.064, 0.63, 5.7, 36], "900 K": [0.062, 0.49, 4.6, 32]}, "c": {"300 K": [0.048, 0.47, 3.8, 13], "600 K": [0.035, 0.35, 2.9, 13], "900 K": [0.033, 0.24, 2.1, 12]}}, "undoped_seebeck_coefficient_microvolt_per_K": {"600 K": -35, "900 K": 26}, "undoped_seebeck_coefficient_with_scattering_by_density_of_states_microvolt_per_K": {"600 K": -112, "900 K": -4}, "undoped_seebeck_coefficient_by_axis_microvolt_per_K": {"a": {"600 K": -126, "900 K": -47}, "c": {"600 K": 196, "900 K": 223}}, "undoped_conductivity_over_relaxation_time_1e18_per_ohm_m_s": {"600 K": 0.00098, "900 K": 0.033}, "undoped_conductivity_over_relaxation_time_by_axis_1e18_per_ohm_m_s": {"a": {"600 K": 0.0011, "900 K": 0.036}, "c": {"600 K": 0.00083, "900 K": 0.026}}, "undoped_carriers_of_each_sign_per_cm3": {"600 K": 9400000000000000.0, "900 K": 3.8e+17}, "fermi_level_above_the_conduction_band_bottom_eV": {"300 K": [-0.07, 0.0, 0.1, 0.3], "600 K": [-0.2, -0.08, 0.07, 0.27], "900 K": [-0.36, -0.19, 0.0, 0.24]}, "conductivity_mass_in_electron_masses": {"300 K": [0.42, 0.43, 0.49, 0.94], "600 K": [0.52, 0.52, 0.59, 0.99], "900 K": [0.69, 0.69, 0.75, 1.1]}, "seebeck_mass_in_electron_masses": {"300 K": [0.64, 0.65, 0.74, 1.7], "600 K": [0.79, 0.8, 0.89, 1.6], "900 K": [1.0, 1.0, 1.1, 1.4]}, "highest_power_factor_over_relaxation_time_1e10_W_per_m_K2_s": {"300 K": 7.9, "600 K": 22, "900 K": 35}, "doping_at_that_power_factor_per_cm3": {"300 K": 1e+21, "600 K": 1e+21, "900 K": 7e+20}, "seebeck_coefficient_at_that_power_factor_microvolt_per_K": {"300 K": -51, "600 K": -89, "900 K": -137}, "with_a_coefficient_of_at_least_100_microvolt_per_K": {"highest_power_factor_over_relaxation_time_1e10_W_per_m_K2_s": {"300 K": 5.4, "600 K": 22}, "doping_at_that_power_factor_per_cm3": {"300 K": 7e+19, "600 K": 7e+20}, "seebeck_coefficient_at_that_power_factor_microvolt_per_K": {"300 K": -115, "600 K": -100}}, "gap_of_these_bands_eV": 0.89}, "ground_state": {"method": "r²SCAN+rVV10", "program": "dft", "energy_above_hull_meV_per_atom": 25, "magnetic_order": "none"}, "notes_on_the_results": {"notes": ["The undoped crystal's own electrons and holes change the coefficient by 10 μV/K or more up to 10¹⁸ per cm³ at 900 K, and the second set's often at heavier doping and lower temperature too. Those values hang on the gap, and on giving electrons and holes the same relaxation time. r²SCAN usually makes a gap too narrow. HSE06 gives these bands a gap of 1.37 eV.", "The bands have a gap of 0.89 eV, against a gap of 1.04 eV without spin–orbit coupling.", "Within 0.3 eV of their bottom, the conduction bands have minima at the zone-boundary point k = (0.5, 0.5, 0) (2 valleys), at Γ (one valley, 0.08 eV higher) and at the zone-boundary point k = (0, 0, 1) (one valley, 0.21 eV higher). Here k is in the reciprocal axes of the conventional cell. Valleys with a barrier of under 15 meV between them count as one.", "The undoped values hang on the gap, and the coefficient above all on the assumption that electrons and holes have the same relaxation time. At 900 K the two sets disagree even in its sign, so the bands alone don't settle it. At 600 K they hold only for a perfect crystal, since a real one's defects can outnumber so few carriers. At 300 K the gap is too wide for the sums to give them.", "The highest power factor is sought among the dopings of 10¹⁷ to 10²¹ per cm³ that give the coefficient the carriers' own sign, and leave the Fermi level within 0.5 eV of the gap. At 300 and 600 K it is still rising at one of those limits. At 300 and 600 K its coefficient is under 100 μV/K in size, so the carriers' own conduction of heat would leave a poor thermoelectric."]}, "run_times": {"this_property": ["r²SCAN single point, 2 runs (8 atoms): 13 s (75 k-points) and 15 s (200 k-points) on 4 vCPUs (Intel Xeon).", "r²SCAN single point with band energies, 2 runs (8 atoms, 75 k-points): 6 s (bands at 14 k-points) and 10 s (bands at 49 k-points) on 4 vCPUs.", "r²SCAN+SOC single point with band energies, 3 runs (8 atoms, 75 k-points): from 24 s (bands at 27 k-points) to 44 s (bands at 103 k-points) on 16 vCPUs (AMD EPYC), summing to 1.7 min.", "r²SCAN+SOC single point with band energies (8 atoms, 75 k-points, bands at 8 k-points): 30 s on 4 vCPUs (AMD EPYC).", "BoltzTraP2, band interpolation and Boltzmann transport (8 atoms, 16 bands, 179 irreducible k-points): 14 s on 4 vCPUs (AMD EPYC).", "BoltzTraP2, band interpolation and search for valleys (8 atoms, 16 bands, 179 irreducible k-points): 11 s on 4 vCPUs (AMD EPYC).", "Together these used 34 vCPU-minutes."]}}